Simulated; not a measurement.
{"material": "amorphous SiO₂/largely crystalline HfO₂ with an oxide layer of 75% Ge and 25% Pa", "family": "dipole layers between amorphous silica and largely crystalline hafnia", "design": {"dopant": "Pa", "codopant": "Ge", "share": 75}, "added_cations_1e14_per_cm2": {"Ge": 5.44, "Pa": 1.81}, "method": "Learned potentials made this structure. NEP89 quenched the two films, and PET-MAD relaxed them, and then, with every mass set to 25 u, melted the middle of the stack at 5000 K, held it at 3200 K for 4.5 ps, cooled it to 1400 K in 9 ps and then to 100 K, and relaxed it. r²SCAN at 500 eV (PAW, Γ point, dipole correction) then relaxed it for up to 12 steps, towards 0.12 eV/Å. Atoms tagged 0 stayed where the potentials put them, and those tagged 2 moved as one body. The undoped stacks' and crystalline oxides' values were calculated beforehand in the DFT code, with the same PAW files. A threshold shift is the vacuum step of a blank, which is the same stack with a layer of HfO₂, less this stack's.", "check_against_measurements": "This method missed its check: for six elements, differences between mean shifts were 0.32 V off, where 0.25 was allowed and predicting no change gives 0.44. That supports a large change's direction, and not its size. The other quantities are unchecked. No measured shift was compared for Ge. No measured shift was compared for Pa.", "limits": "There is no silicon channel, gate metal or fixed charge, and the layer was put at the interface by hand. The potentials have no explicit long-range electrostatics. PET-MAD's energies favour large dipoles more than r²SCAN's do, so it probably exaggerates differences between layers. The slab's free faces can set its gap. The melt's height is fixed by an assumed volume for each oxide, which the added thickness mostly repeats.", "note": "This is one small glass. Its step scatters from glass to glass by 0.6 to 1.2 V, depending on the layer, so only the mean of many is a prediction. A state's shares are as the DFT code divides it among the atoms, and another division would give other shares.", "zero_of_the_shifts": "The blank only adds HfO₂ to HfO₂, which should shift nothing, yet its vacuum step lies 0.26 ± 0.05 V from that of the stack with no layer, for an unknown cause. So the zero of these shifts is unsure by about that much, and those from the blank were mostly more negative than the measured ones. This layer's mean shift is negative from the blank and positive from the stack with no layer, so the calculation doesn't show which way it moves a threshold.", "threshold_shift_of_all_cells_V": {"mean": -0.126, "standard_error": 0.066, "cells": 125, "mean_from_the_stack_with_no_layer": 0.135}, "r2SCAN": {"vacuum_step_hafnia_less_silica_eV": -1.552, "slab_gap_eV": 2.488, "highest_filled_state_shares": {"Si": 0.0, "O": 0.78, "Hf": 0.01, "Ge": 0.0, "Pa": 0.21}, "lowest_empty_state_shares": {"Si": 0.0, "O": 0.1, "Hf": 0.01, "Ge": 0.01, "Pa": 0.89}, "threshold_shift_V": 0.026, "largest_force_left_eV_per_angstrom": 0.101, "dopants": {"Ge": {"effective_coordination_number": 4.1, "oxygen_bond_angstrom": 1.771, "share_of_its_oxygens_on_Si": 0.23, "share_of_its_oxygens_on_Hf": 0.64}, "Pa": {"effective_coordination_number": 4.2, "oxygen_bond_angstrom": 2.094, "share_of_its_oxygens_on_Si": 0.27, "share_of_its_oxygens_on_Hf": 0.55}}, "Si_O_Si_bridges": 43, "oxygens_on_one_Si": 10, "O_O_bonds": 0}, "structure_from_the_learned_potentials": {"cell_angstrom": [10.5, 10.5, 30.0], "elements": "Si Si O O Si O Si O Si Si O O O O O O Si O O Si O O Si O O O O O Si O O O O Si O O Si Si O O Si O Si Si O O Si Si O O O O O O Si O O O O O O O Si O O Si O Si Si O O Si O O O Hf Hf O Hf Hf O Hf Hf O O O O O O Hf O O O O O O O O O Hf Hf O O O Hf Hf O O O Hf O O O O Hf O Hf O O Hf Hf O Hf Hf Hf Hf O O O O O Hf O Hf O O O O O Hf O O O Hf O Ge O O Pa O O O O O O O Pa O O O Ge Ge O O Ge Ge O O Ge", "tags": "1010111100011110001000011011000000011001111000111010100111000110000100011122122211121221221112212221211211121222212111221211212111222211212111221111111111111111111111111", "positions_angstrom": [[1.771, 5.783, 13.388], [3.743, 7.962, 6.526], [0.05, 1.768, 13.74], [6.683, 7.696, 8.422], [9.981, 4.923, 11.278], [1.194, 7.854, 9.841], [7.361, 8.495, 11.139], [2.702, 5.615, 9.577], [7.82, 4.75, 7.58], [2.595, 2.684, 7.856], [5.491, 1.182, 6.693], [2.302, 0.531, 12.898], [5.874, 4.299, 12.904], [4.878, 1.087, 13.823], [6.478, 9.692, 10.439], [7.615, 5.301, 9.098], [2.109, 6.927, 8.836], [10.08, 1.79, 8.692], [6.576, 7.057, 10.8], [6.416, 6.373, 9.306], [4.412, 10.348, 8.655], [3.906, 3.559, 8.175], [4.159, 0.345, 7.118], [7.501, 8.701, 12.743], [0.183, 5.472, 17.528], [9.396, 4.462, 7.416], [3.553, 2.818, 12.556], [4.494, 0.734, 11.202], [6.806, 7.455, 6.81], [1.114, 6.364, 7.704], [6.284, 1.548, 9.189], [2.072, 2.208, 9.292], [2.573, 7.153, 5.674], [4.028, 4.717, 9.296], [5.128, 5.672, 8.643], [10.491, 3.612, 10.476], [10.042, 7.686, 9.855], [6.64, 1.864, 7.624], [7.368, 5.939, 6.554], [3.292, 5.298, 12.958], [0.647, 0.707, 12.659], [1.794, 7.378, 13.569], [7.297, 6.806, 15.42], [9.496, 8.738, 6.882], [3.752, 9.564, 6.226], [1.523, 3.654, 7.182], [3.803, 1.227, 12.608], [0.542, 2.207, 9.914], [4.564, 4.287, 10.735], [0.493, 5.216, 5.486], [8.504, 4.714, 11.966], [6.892, 3.44, 7.347], [0.653, 5.284, 12.327], [9.544, 8.254, 8.443], [1.056, 6.641, 6.112], [9.869, 6.126, 10.209], [8.955, 8.477, 10.766], [10.367, 9.759, 12.927], [3.296, 7.754, 8.091], [2.926, 1.389, 6.965], [8.011, 1.134, 7.226], [0.466, 1.134, 11.115], [4.334, 4.216, 12.339], [10.473, 7.84, 5.929], [5.292, 7.533, 6.194], [9.605, 1.288, 7.198], [10.063, 10.273, 6.817], [5.416, 0.318, 9.9], [0.107, 3.94, 6.478], [7.954, 8.522, 6.34], [10.096, 2.412, 6.09], [7.455, 4.639, 13.214], [5.356, 2.402, 20.492], [3.048, 3.488, 18.923], [1.969, 4.1, 22.696], [8.689, 0.599, 24.078], [1.717, 9.704, 18.953], [4.688, 7.605, 22.503], [3.442, 0.601, 24.088], [6.103, 2.35, 22.978], [1.615, 9.874, 16.989], [3.454, 7.461, 20.64], [9.046, 9.076, 16.954], [9.94, 4.103, 22.492], [10.196, 8.705, 18.526], [9.939, 0.602, 22.496], [4.738, 2.354, 24.454], [5.958, 9.406, 20.857], [4.688, 0.605, 22.5], [0.856, 5.851, 22.978], [1.229, 5.148, 14.822], [8.089, 3.503, 14.198], [10.372, 3.785, 19.314], [9.937, 7.602, 22.493], [1.968, 7.603, 22.698], [0.706, 5.866, 20.906], [9.986, 2.354, 24.452], [7.546, 9.352, 24.502], [7.546, 5.847, 24.507], [8.796, 5.014, 18.166], [6.103, 9.351, 22.98], [6.226, 5.873, 20.855], [6.662, 2.182, 16.14], [2.296, 2.351, 24.513], [10.281, 7.557, 20.243], [7.251, 1.983, 18.268], [0.16, 0.781, 19.076], [2.297, 9.352, 24.512], [0.109, 7.737, 15.865], [3.441, 7.601, 24.09], [7.218, 0.601, 22.686], [4.688, 4.108, 22.502], [1.968, 0.601, 22.7], [3.241, 9.506, 20.53], [0.856, 2.351, 22.982], [8.187, 1.566, 19.936], [5.12, 4.41, 19.886], [7.115, 3.939, 18.795], [9.988, 9.347, 24.452], [8.692, 7.598, 24.079], [9.362, 0.173, 20.576], [7.545, 2.349, 24.501], [4.66, 0.449, 20.35], [6.891, 7.695, 20.058], [0.855, 9.35, 22.981], [4.399, 6.852, 17.279], [7.218, 4.101, 22.688], [1.862, 7.67, 19.417], [1.263, 2.362, 20.988], [0.583, 9.414, 20.868], [7.215, 7.599, 22.694], [3.441, 4.101, 24.089], [9.987, 5.848, 24.449], [8.691, 4.098, 24.077], [3.386, 5.41, 20.584], [8.518, 8.889, 20.582], [4.738, 5.852, 24.464], [7.112, 8.547, 18.055], [2.295, 5.852, 24.509], [1.672, 4.12, 20.36], [8.39, 0.426, 17.342], [2.585, 6.86, 16.474], [4.74, 9.354, 24.459], [6.101, 5.849, 22.985], [9.074, 2.897, 17.329], [0.001, 2.359, 18.31], [5.757, 6.992, 15.873], [8.612, 6.513, 19.523], [8.875, 1.823, 15.135], [7.469, 6.037, 14.02], [4.856, 5.125, 18.076], [8.082, 6.044, 16.639], [3.612, 9.331, 14.754], [1.291, 2.332, 17.123], [9.713, 10.124, 15.313], [3.919, 1.891, 16.38], [1.823, 9.008, 15.036], [4.193, 8.902, 17.557], [8.049, 8.288, 15.235], [4.932, 7.414, 19.346], [5.302, 1.232, 15.492], [8.696, 9.511, 13.78], [7.888, 0.607, 13.786], [3.092, 0.836, 18.935], [2.929, 2.154, 17.774], [0.956, 6.204, 16.198], [5.978, 10.155, 15.872], [5.782, 0.525, 18.56], [5.763, 9.588, 17.487]]}, "structure_after_r2SCAN": {"cell_angstrom": [10.5, 10.5, 30.0], "elements": "Si Si O O Si O Si O Si Si O O O O O O Si O O Si O O Si O O O O O Si O O O O Si O O Si Si O O Si O Si Si O O Si Si O O O O O O Si O O O O O O O Si O O Si O Si Si O O Si O O O Hf Hf O Hf Hf O Hf Hf O O O O O O Hf O O O O O O O O O Hf Hf O O O Hf Hf O O O Hf O O O O Hf O Hf O O Hf Hf O Hf Hf Hf Hf O O O O O Hf O Hf O O O O O Hf O O O Hf O Ge O O Pa O O O O O O O Pa O O O Ge Ge O O Ge Ge O O Ge", "tags": "1010111100011110001000011011000000011001111000111010100111000110000100011122122211121221221112212221211211121222212111221211212111222211212111221111111111111111111111111", "positions_angstrom": [[1.882, 5.656, 13.295], [3.743, 7.962, 6.526], [0.22, 1.603, 13.655], [6.683, 7.696, 8.422], [10.036, 4.879, 11.219], [1.202, 7.859, 9.836], [7.376, 8.445, 11.126], [2.711, 5.619, 9.585], [7.82, 4.75, 7.58], [2.595, 2.684, 7.856], [5.491, 1.182, 6.693], [2.422, 0.355, 12.838], [5.97, 4.118, 12.828], [5.086, 0.938, 13.695], [6.539, 9.665, 10.407], [7.615, 5.301, 9.098], [2.109, 6.927, 8.836], [10.08, 1.79, 8.692], [6.557, 7.033, 10.802], [6.416, 6.373, 9.306], [4.412, 10.348, 8.655], [3.906, 3.559, 8.175], [4.159, 0.345, 7.118], [7.555, 8.606, 12.732], [0.489, 5.356, 17.463], [9.396, 4.462, 7.416], [3.634, 2.676, 12.568], [4.535, 0.646, 11.147], [6.806, 7.455, 6.81], [1.114, 6.364, 7.704], [6.284, 1.548, 9.189], [2.072, 2.208, 9.292], [2.573, 7.153, 5.674], [4.028, 4.717, 9.296], [5.128, 5.672, 8.643], [10.528, 3.537, 10.483], [10.06, 7.643, 9.829], [6.64, 1.864, 7.624], [7.368, 5.939, 6.554], [3.392, 5.158, 12.891], [0.769, 0.551, 12.552], [1.962, 7.25, 13.464], [7.537, 6.626, 15.345], [9.496, 8.738, 6.882], [3.752, 9.564, 6.226], [1.523, 3.654, 7.182], [3.918, 1.09, 12.575], [0.566, 2.155, 9.899], [4.581, 4.177, 10.69], [0.493, 5.216, 5.486], [8.558, 4.647, 11.866], [6.892, 3.44, 7.347], [0.716, 5.24, 12.256], [9.544, 8.254, 8.443], [1.056, 6.641, 6.112], [9.929, 6.068, 10.137], [8.969, 8.39, 10.761], [10.504, 9.595, 12.764], [3.296, 7.754, 8.091], [2.926, 1.389, 6.965], [8.011, 1.134, 7.226], [0.553, 1.021, 11.038], [4.422, 4.064, 12.293], [10.473, 7.84, 5.929], [5.292, 7.533, 6.194], [9.605, 1.288, 7.198], [10.063, 10.273, 6.817], [5.464, 0.275, 9.863], [0.107, 3.94, 6.478], [7.954, 8.522, 6.34], [10.096, 2.412, 6.09], [7.55, 4.463, 13.126], [5.773, 2.167, 20.254], [3.435, 3.266, 18.796], [2.388, 3.876, 22.499], [9.108, 0.375, 23.881], [2.111, 9.471, 18.726], [5.106, 7.38, 22.305], [3.861, 0.377, 23.89], [6.522, 2.126, 22.78], [1.91, 9.71, 16.786], [3.816, 7.24, 20.478], [9.385, 8.899, 16.808], [10.358, 3.879, 22.294], [10.543, 8.541, 18.381], [10.357, 0.378, 22.298], [5.157, 2.13, 24.257], [6.348, 9.199, 20.668], [5.107, 0.381, 22.302], [1.274, 5.627, 22.78], [1.363, 5.005, 14.721], [8.234, 3.302, 14.037], [10.707, 3.583, 19.177], [10.356, 7.378, 22.295], [2.387, 7.379, 22.5], [1.104, 5.666, 20.717], [10.405, 2.13, 24.255], [7.965, 9.128, 24.304], [7.964, 5.623, 24.309], [9.115, 4.801, 18.028], [6.522, 9.127, 22.782], [6.614, 5.646, 20.669], [6.942, 1.951, 15.998], [2.714, 2.127, 24.316], [10.66, 7.335, 20.042], [7.564, 1.753, 18.164], [0.539, 0.567, 18.87], [2.715, 9.128, 24.315], [0.356, 7.59, 15.768], [3.859, 7.377, 23.892], [7.636, 0.377, 22.489], [5.107, 3.884, 22.305], [2.387, 0.377, 22.502], [3.619, 9.28, 20.372], [1.274, 2.127, 22.784], [8.612, 1.346, 19.751], [5.489, 4.198, 19.689], [7.426, 3.729, 18.635], [10.406, 9.123, 24.255], [9.11, 7.373, 23.881], [9.779, -0.066, 20.385], [7.963, 2.124, 24.304], [5.019, 0.216, 20.169], [7.266, 7.482, 19.887], [1.273, 9.126, 22.783], [4.619, 6.658, 17.17], [7.637, 3.877, 22.49], [2.26, 7.441, 19.189], [1.642, 2.138, 20.786], [0.988, 9.186, 20.672], [7.633, 7.375, 22.497], [3.859, 3.877, 23.891], [10.406, 5.624, 24.252], [9.11, 3.874, 23.88], [3.76, 5.206, 20.432], [8.904, 8.672, 20.432], [5.156, 5.628, 24.266], [7.474, 8.368, 17.894], [2.714, 5.628, 24.311], [2.042, 3.91, 20.187], [8.718, 0.28, 17.138], [2.852, 6.681, 16.287], [5.158, 9.13, 24.261], [6.52, 5.625, 22.788], [9.404, 2.714, 17.186], [0.331, 2.163, 18.17], [6.03, 6.904, 15.845], [8.971, 6.304, 19.372], [9.052, 1.665, 15.035], [7.575, 5.845, 13.952], [5.155, 4.927, 17.892], [8.352, 5.818, 16.512], [3.807, 9.249, 14.661], [1.635, 2.205, 16.998], [9.971, 9.929, 15.135], [4.245, 1.789, 16.224], [2.001, 8.941, 14.796], [4.46, 8.722, 17.485], [8.318, 8.082, 15.126], [5.306, 7.193, 19.19], [5.562, 1.008, 15.354], [8.865, 9.325, 13.693], [8.083, 0.437, 13.742], [3.455, 0.614, 18.74], [3.261, 1.963, 17.631], [1.213, 6.081, 16.096], [6.242, 9.932, 15.711], [6.135, 0.276, 18.382], [6.061, 9.332, 17.319]]}, "run_times": ["melt and quench of 2 cells with the learned potential PET-MAD, 64 runs (169 atoms): 3,075 to 6,263 s each on 4 vCPUs (AMD EPYC, Intel Xeon).", "r²SCAN relaxation, 128 runs (169 atoms): 196 to 2,552 s each on 16 vCPUs (AMD EPYC, Intel Xeon).", "HSE06 single point, 4 runs (169 atoms): 433 to 587 s each on 16 vCPUs (AMD EPYC)."]}